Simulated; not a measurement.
{"material": "amorphous B₀.₉Al₀.₁N₁ on GaN", "family": "amorphous insulators on GaN and silicon carbide", "design": {"channel": "GaN", "host": "B", "guest": "Al", "share": 0.1, "nitrogen": 1}, "what": "one cell of amorphous B₀.₉Al₀.₁N₁", "formula": "Al8B69N77", "method": "Quenched from the melt with the learned potential PET-MAD, which also gave the vibrations, and relaxed with its cell in r²SCAN (our DFT code). The gap with vibrations is from one snapshot, so its difference from the gap at rest is noisy. A gap is at Γ. It passes over one filled level for every 20 anions, and up to as many empty ones that are spread over fewer than ten atoms. The optical permittivity is from r²SCAN in VASP.", "check_against_measurements": {"summary": "Barriers for holes were compared with 18 photoemission values from three groups, mostly of simple oxides on GaN. A change of insulator within one group's values was 0.63 eV off, against 1.03 eV for predicting no change, but among the metal oxides alone it was hardly better than predicting no change. Barriers for electrons failed the same check (1.6 eV off, no better than no change), and oxynitrides, the interface's own dipole and the other properties are unchecked.", "properties": {"barrier for holes": {"bar": "missed, with an error in a change of 0.63 eV, where 0.5 was allowed and predicting no change gives 1.03", "least_change_taken_as_resolved": "0.65 eV"}}, "failed": {"barrier for electrons": "an error in a change of 1.63 eV, against a bar of 0.50 and 1.60 for predicting no change"}}, "known_limit": "Against 12 measured cases on GaN and SiC, ten of this method's conduction edges were within about 0.8 eV, as often high as low. MgO's was about 3 eV too low, and that of an oxide of Al and Ti 1.5 eV too high. So a change in the barrier for electrons between insulators was no better than predicting none.", "caveats": ["By our own rule, a cell is partly crystallised if its cations' strongest Bragg peak is over half a perfect crystal's. Glassy ones have 0.15 to 0.4 of it, and some lie between.", "The hybrid's gaps of these glasses can miss those of real films by about 2 eV either way. Silica's is 9.9 eV against a measured 8.9 (Afanas'ev and Stesmans, 2000), and MgO's barriers on GaN are 2.3 eV for holes and 0.1 for electrons, against a measured 1.2 and 2.8 (Supardan and colleagues, 2019)."], "quench_ps": 14.1, "partly_crystallised": false, "density_g_cm3": 2.034, "optical_permittivity_zz": 3.453, "gap_ev": {"r2scan": 3.039, "hse06": 3.859, "dielectric_dependent_pbe0": 4.959, "dielectric_dependent_pbe0_with_vibrations": 4.797}, "cations": {"Al": {"anions_around": 3.875, "median_bond_angstrom": 1.87}, "B": {"anions_around": 2.913, "median_bond_angstrom": 1.453}}, "largest_force_left_ev_angstrom": 0.035, "structure_from_learned_potential": {"lattice_angstrom": [[11.89, 0.0, 0.0], [0.0, 11.89, 0.0], [0.0, 0.0, 11.89]], "sites_fractional": [["N", 0.8124, 0.6783, 0.1421], ["N", 0.0648, 0.0163, 0.7144], ["N", 0.6218, 0.6732, 0.4541], ["B", 0.8349, 0.5412, 0.4088], ["B", 0.7622, 0.2887, 0.7914], ["N", 0.8723, 0.0965, 0.7946], ["N", 0.7097, 0.803, 0.5997], ["B", 0.9249, 0.62, 0.7893], ["B", 0.2418, 0.9694, 0.5331], ["B", 0.2281, 0.3175, 0.3978], ["N", 0.5515, 0.5072, 0.1285], ["N", 0.9912, 0.6805, 0.8696], ["B", 0.3072, 0.9169, 0.7332], ["N", 0.0938, 0.4302, 0.0777], ["B", 0.9805, 0.1521, 0.0986], ["B", 0.6164, 0.5851, 0.5268], ["B", 0.2346, 0.8376, 0.9244], ["Al", 0.9359, 0.7829, 0.6214], ["N", 0.9208, 0.5055, 0.1958], ["B", 0.4209, 0.5322, 0.8816], ["N", 0.2448, 0.5814, 0.1171], ["N", 0.0613, 0.2296, 0.1425], ["B", 0.4284, 0.8852, 0.8947], ["B", 0.8249, 0.2902, 0.3956], ["B", 0.3948, 0.4608, 0.7372], ["N", 0.3618, 0.2339, 0.5584], ["Al", 0.5626, 0.8485, 0.2349], ["N", 0.8753, 0.8743, 0.195], ["B", 0.6716, 0.6573, 0.339], ["B", 0.0015, 0.0004, 0.9671], ["B", 0.8935, 0.0134, 0.5549], ["N", 0.3226, 0.4755, 0.834], ["B", 0.7886, 0.3332, 0.977], ["B", 0.3773, 0.8278, 0.5411], ["B", 0.6457, 0.0144, 0.0728], ["N", 0.7838, 0.3597, 0.6972], ["Al", 0.6393, 0.7473, 0.8964], ["N", 0.5461, 0.8698, 0.8783], ["N", 0.3446, 0.8493, 0.9772], ["N", 0.631, 0.7134, 0.2443], ["N", 0.7733, 0.8223, 0.9292], ["B", 0.0962, 0.6693, 0.9226], ["N", 0.7824, 0.9878, 0.5063], ["B", 0.9493, 0.4031, 0.5122], ["B", 0.3463, 0.6265, 0.0656], ["B", 0.1309, 0.3173, 0.0877], ["N", 0.9042, 0.511, 0.4849], ["Al", 0.7219, 0.0777, 0.8385], ["B", 0.5887, 0.5611, 0.7231], ["B", 0.4708, 0.4205, 0.1579], ["B", 0.8957, 0.7604, 0.1615], ["B", 0.5372, 0.5978, 0.0499], ["B", 0.0682, 0.8221, 0.0602], ["N", 0.2039, 0.0787, 0.5698], ["B", 0.7663, 0.9249, 0.2082], ["B", 0.722, 0.9717, 0.4036], ["B", 0.1716, 0.5267, 0.0419], ["N", 0.6217, 0.6786, 0.0343], ["B", 0.7331, 0.7184, 0.6934], ["B", 0.1591, 0.0245, 0.3574], ["N", 0.8851, 0.9293, 0.6532], ["B", 0.0433, 0.4723, 0.6961], ["B", 0.3522, 0.3615, 0.5394], ["N", 0.5277, 0.3253, 0.1122], ["N", 0.7577, 0.0105, 0.2952], ["B", 0.6169, 0.4066, 0.0862], ["B", 0.9443, 0.9659, 0.155], ["N", 0.4292, 0.5939, 0.9819], ["N", 0.1589, 0.5632, 0.9247], ["N", 0.4982, 0.5078, 0.7846], ["N", 0.9753, 0.1188, 0.9779], ["N", 0.2299, 0.5982, 0.5342], ["B", 0.3046, 0.1911, 0.0991], ["N", 0.4334, 0.9067, 0.1678], ["B", 0.245, 0.5129, 0.6208], ["N", 0.723, 0.0255, 0.9838], ["B", 0.3799, 0.8232, 0.0985], ["B", 0.6111, 0.7944, 0.5062], ["N", 0.1597, 0.5068, 0.7114], ["N", 0.3201, 0.5868, 0.3332], ["N", 0.2531, 0.292, 0.0802], ["N", 0.7219, 0.3912, 0.039], ["Al", 0.0351, 0.1983, 0.4524], ["B", 0.5288, 0.9458, 0.4911], ["N", 0.8534, 0.708, 0.728], ["B", 0.5283, 0.9563, 0.7871], ["N", 0.7125, 0.3205, 0.4426], ["B", 0.0867, 0.06, 0.6074], ["B", 0.2784, 0.3394, 0.1977], ["N", 0.5636, 0.2273, 0.6225], ["N", 0.9943, 0.9318, 0.8624], ["N", 0.0287, 0.9367, 0.0692], ["B", 0.105, 0.9387, 0.7949], ["N", 0.788, 0.2133, 0.3045], ["N", 0.2141, 0.9366, 0.41], ["Al", 0.5161, 0.1957, 0.1768], ["N", 0.6481, 0.66, 0.758], ["N", 0.9146, 0.0819, 0.1777], ["N", 0.9341, 0.3097, 0.434], ["B", 0.7726, 0.9051, 0.5967], ["N", 0.7693, 0.5829, 0.3234], ["N", 0.3215, 0.3905, 0.4246], ["N", 0.4038, 0.9474, 0.7895], ["B", 0.4458, 0.0216, 0.135], ["N", 0.5679, 0.1926, 0.327], ["N", 0.9416, 0.5071, 0.7567], ["N", 0.0582, 0.7415, 0.5556], ["N", 0.3505, 0.446, 0.6251], ["B", 0.8903, 0.4152, 0.6922], ["N", 0.6117, 0.5074, 0.6065], ["N", 0.3729, 0.7125, 0.147], ["B", 0.2086, 0.5118, 0.8265], ["N", 0.1999, 0.2975, 0.2809], ["B", 0.1036, 0.7474, 0.2261], ["N", 0.5493, 0.0712, 0.1038], ["B", 0.2882, 0.6556, 0.2243], ["B", 0.8252, 0.1078, 0.2602], ["B", 0.1375, 0.6697, 0.5497], ["N", 0.3004, 0.8967, 0.6071], ["N", 0.489, 0.0649, 0.4935], ["N", 0.6688, 0.217, 0.8032], ["N", 0.3242, 0.7641, 0.4455], ["N", 0.6175, 0.9003, 0.4117], ["Al", 0.9021, 0.8036, 0.8608], ["N", 0.9939, 0.3854, 0.6246], ["N", 0.6011, 0.0382, 0.7432], ["B", 0.3004, 0.643, 0.438], ["N", 0.2023, 0.7539, 0.2783], ["N", 0.364, 0.1145, 0.1495], ["N", 0.8463, 0.2768, 0.8942], ["B", 0.2453, 0.8209, 0.3743], ["N", 0.0206, 0.7427, 0.151], ["N", 0.17, 0.2625, 0.4868], ["N", 0.497, 0.8432, 0.5486], ["B", 0.9039, 0.1667, 0.8877], ["B", 0.9453, 0.0057, 0.7591], ["N", 0.9902, 0.0775, 0.5342], ["N", 0.6789, 0.9045, 0.1272], ["N", 0.1416, 0.7747, 0.9802], ["B", 0.9995, 0.4653, 0.1367], ["B", 0.7381, 0.9079, 0.998], ["N", 0.2114, 0.8856, 0.8112], ["B", 0.5259, 0.1268, 0.4059], ["B", 0.8342, 0.5813, 0.216], ["B", 0.2478, 0.1887, 0.5406], ["N", 0.1053, 0.1126, 0.3196], ["Al", 0.6661, 0.3504, 0.5909], ["B", 0.4673, 0.1796, 0.5715], ["B", 0.1187, 0.2101, 0.2481], ["B", 0.6024, 0.1625, 0.7187], ["B", 0.3417, 0.4692, 0.3323], ["B", 0.6801, 0.242, 0.3577], ["B", 0.6877, 0.6934, 0.1348], ["N", 0.3676, 0.4128, 0.2242]]}, "structure_after_r2scan": {"lattice_angstrom": [[11.916, -0.039, 0.02], [-0.039, 11.972, -0.139], [0.02, -0.139, 11.679]], "sites_fractional": [["N", 0.8136, 0.6757, 0.1438], ["N", 0.0664, 0.0167, 0.7125], ["N", 0.6174, 0.6712, 0.4562], ["B", 0.8286, 0.5362, 0.4102], ["B", 0.7613, 0.2875, 0.7949], ["N", 0.8725, 0.0944, 0.7915], ["N", 0.7085, 0.8042, 0.601], ["B", 0.9276, 0.6198, 0.7846], ["B", 0.2431, 0.9738, 0.5318], ["B", 0.2289, 0.3206, 0.397], ["N", 0.5514, 0.5087, 0.1255], ["N", 0.9999, 0.6864, 0.8575], ["B", 0.308, 0.9247, 0.7353], ["N", 0.0971, 0.4279, 0.0803], ["B", 0.9801, 0.1504, 0.0993], ["B", 0.6133, 0.583, 0.5276], ["B", 0.2366, 0.8427, 0.9263], ["Al", 0.9394, 0.7803, 0.6199], ["N", 0.9303, 0.5131, 0.2046], ["B", 0.419, 0.533, 0.8834], ["N", 0.2454, 0.5838, 0.117], ["N", 0.0612, 0.2285, 0.1417], ["B", 0.4298, 0.8875, 0.8969], ["B", 0.8216, 0.2886, 0.3906], ["B", 0.3934, 0.4598, 0.7385], ["N", 0.364, 0.2355, 0.5527], ["Al", 0.5619, 0.8475, 0.2393], ["N", 0.874, 0.8751, 0.1896], ["B", 0.6695, 0.6555, 0.3405], ["B", 0.0026, 0.0002, 0.9667], ["B", 0.8928, 0.0146, 0.5557], ["N", 0.3198, 0.478, 0.8356], ["B", 0.7929, 0.335, 0.9815], ["B", 0.3743, 0.8301, 0.543], ["B", 0.6454, 0.0123, 0.0739], ["N", 0.7812, 0.3578, 0.7002], ["Al", 0.6385, 0.7473, 0.8963], ["N", 0.5463, 0.8686, 0.8778], ["N", 0.3456, 0.8542, 0.9808], ["N", 0.6335, 0.7149, 0.2468], ["N", 0.7745, 0.8202, 0.9286], ["B", 0.0993, 0.6717, 0.9199], ["N", 0.779, 0.9909, 0.5123], ["B", 0.9442, 0.3998, 0.511], ["B", 0.3457, 0.6317, 0.0667], ["B", 0.1305, 0.314, 0.0852], ["N", 0.8955, 0.5059, 0.4889], ["Al", 0.7233, 0.0771, 0.8405], ["B", 0.5874, 0.5594, 0.7235], ["B", 0.472, 0.4205, 0.153], ["B", 0.8955, 0.7605, 0.1583], ["B", 0.5372, 0.6003, 0.0502], ["B", 0.0705, 0.8254, 0.0599], ["N", 0.2029, 0.0835, 0.566], ["B", 0.766, 0.9237, 0.2082], ["B", 0.7203, 0.9726, 0.4066], ["B", 0.1721, 0.5258, 0.0435], ["N", 0.6231, 0.6787, 0.0348], ["B", 0.7328, 0.7171, 0.6909], ["B", 0.1612, 0.0262, 0.3575], ["N", 0.8891, 0.9256, 0.6499], ["B", 0.0416, 0.4681, 0.6964], ["B", 0.3561, 0.3621, 0.5365], ["N", 0.5347, 0.3262, 0.1128], ["N", 0.7601, 0.0085, 0.2987], ["B", 0.6214, 0.4097, 0.0884], ["B", 0.9451, 0.9661, 0.1549], ["N", 0.4291, 0.5986, 0.9833], ["N", 0.1543, 0.5633, 0.9265], ["N", 0.4977, 0.5059, 0.7867], ["N", 0.9748, 0.1166, 0.9772], ["N", 0.2323, 0.5966, 0.5362], ["B", 0.3051, 0.1903, 0.0952], ["N", 0.4336, 0.9105, 0.1745], ["B", 0.2439, 0.509, 0.6195], ["N", 0.7268, 0.0229, 0.9866], ["B", 0.3801, 0.8263, 0.1042], ["B", 0.6084, 0.7941, 0.509], ["N", 0.1572, 0.5033, 0.7103], ["N", 0.3225, 0.5861, 0.3332], ["N", 0.2523, 0.2888, 0.0737], ["N", 0.7302, 0.3981, 0.0453], ["Al", 0.034, 0.2012, 0.4538], ["B", 0.527, 0.945, 0.4929], ["N", 0.8527, 0.705, 0.7233], ["B", 0.53, 0.9564, 0.7876], ["N", 0.7098, 0.3189, 0.441], ["B", 0.0861, 0.0628, 0.6058], ["B", 0.2782, 0.3392, 0.1937], ["N", 0.5632, 0.2258, 0.6257], ["N", 0.9941, 0.9314, 0.8602], ["N", 0.0319, 0.9392, 0.0697], ["B", 0.1059, 0.9413, 0.7941], ["N", 0.7826, 0.2118, 0.2978], ["N", 0.2153, 0.9372, 0.4086], ["Al", 0.5158, 0.1964, 0.1723], ["N", 0.6468, 0.6594, 0.755], ["N", 0.9147, 0.081, 0.1786], ["N", 0.9317, 0.3082, 0.428], ["B", 0.7726, 0.9046, 0.5989], ["N", 0.7653, 0.5789, 0.3237], ["N", 0.3239, 0.3918, 0.422], ["N", 0.4057, 0.9521, 0.7924], ["B", 0.4457, 0.0222, 0.1347], ["N", 0.5634, 0.1897, 0.3269], ["N", 0.9397, 0.5053, 0.759], ["N", 0.0585, 0.7363, 0.5486], ["N", 0.3496, 0.4444, 0.6255], ["B", 0.8876, 0.4128, 0.6948], ["N", 0.6092, 0.5035, 0.6046], ["N", 0.373, 0.7169, 0.151], ["B", 0.2054, 0.5115, 0.8266], ["N", 0.1998, 0.3001, 0.2788], ["B", 0.1039, 0.7415, 0.2209], ["N", 0.5483, 0.0703, 0.0985], ["B", 0.2885, 0.6557, 0.2274], ["B", 0.8244, 0.1057, 0.2603], ["B", 0.1392, 0.6665, 0.5496], ["N", 0.2996, 0.904, 0.6081], ["N", 0.4863, 0.0619, 0.4937], ["N", 0.6694, 0.2154, 0.8089], ["N", 0.3198, 0.7642, 0.4482], ["N", 0.6169, 0.8992, 0.4123], ["Al", 0.9033, 0.8026, 0.8591], ["N", 0.9907, 0.381, 0.624], ["N", 0.6035, 0.037, 0.7433], ["B", 0.301, 0.6428, 0.4397], ["N", 0.1988, 0.749, 0.2797], ["N", 0.3634, 0.1151, 0.1472], ["N", 0.8489, 0.2751, 0.8969], ["B", 0.2431, 0.8198, 0.3755], ["N", 0.0196, 0.7443, 0.1462], ["N", 0.1704, 0.2668, 0.4871], ["N", 0.4943, 0.8443, 0.5501], ["B", 0.9048, 0.1653, 0.8868], ["B", 0.946, 0.0031, 0.7571], ["N", 0.988, 0.0805, 0.534], ["N", 0.676, 0.904, 0.1292], ["N", 0.1458, 0.7771, 0.9806], ["B", 0.0047, 0.4667, 0.1422], ["B", 0.739, 0.9064, 0.9989], ["N", 0.2125, 0.8928, 0.8136], ["B", 0.5217, 0.1221, 0.4039], ["B", 0.8368, 0.5823, 0.2184], ["B", 0.2481, 0.1928, 0.5379], ["N", 0.1094, 0.1137, 0.3188], ["Al", 0.6639, 0.3485, 0.5923], ["B", 0.4671, 0.1799, 0.5715], ["B", 0.1208, 0.2107, 0.2472], ["B", 0.6033, 0.1611, 0.7214], ["B", 0.3435, 0.4696, 0.3293], ["B", 0.6761, 0.2389, 0.3554], ["B", 0.6897, 0.6925, 0.1365], ["N", 0.3682, 0.4117, 0.2187]]}, "run_times": ["r²SCAN and HSE06 on the channel's crystal in our DFT code (4 atoms): 11 s on 16 vCPUs (Intel Xeon).", "melt, quench and vibrations of the glass with PET-MAD, 6 runs (154 atoms): 3,188 to 6,088 s each on 4 vCPUs (AMD EPYC).", "r²SCAN relaxation of the glass in our DFT code, 5 runs (154 atoms): 129 to 346 s each on 16 vCPUs (AMD EPYC, Intel Xeon).", "levels of the glass in our DFT code, once with HSE06 and twice with dielectric-dependent PBE0, 5 runs (154 atoms): 174 to 491 s each on 16 vCPUs (AMD EPYC, Intel Xeon).", "r²SCAN relaxation of the glass in our DFT code, with no result: 272 s on 16 vCPUs (AMD EPYC).", "melt and quench of the insulator on the channel with PET-MAD, 10 runs (340 atoms): 1,468 to 4,563 s each on 16 vCPUs (AMD EPYC, Intel Xeon).", "r²SCAN relaxation of the stack in our DFT code, 10 runs (430 atoms): 308 to 1,244 s each on 16 vCPUs (AMD EPYC, Intel Xeon)."]}